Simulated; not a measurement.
{"material": "amorphous Si₁O₀.₄₄N₁.₀₄ on monolayer MoS₂", "family": "amorphous insulators on monolayer channels", "design": {"channel": "MoS2", "host": "Si", "guest": null, "share": 0.5, "nitrogen": 0.7}, "what": "one periodic stack of amorphous Si₁O₀.₄₄N₁.₀₄ and monolayer MoS₂, with two interfaces", "formula": "Mo12H8N60O26S24Si56", "method": "A stack is periodic, with one perfect trigonal prismatic sheet of 12 formula units between the two faces of a film of the insulator. The film was melted and quenched alone by the learned potential PET-MAD, with every mass set to 25 u, and four hydrogens on each face, which extra anions balance (two H₂O in an oxide). Restraints kept it within 21 Å, the anions apart, and each hydrogen on an anion near its face. That potential, with D3's dispersion, laid the sheet on the film and set the stack's height. Then r²SCAN+rVV10 relaxed its atoms for up to about eight steps at Γ, and r²SCAN at one other k-point lined up the sheet and the film's middle by the potentials at their atoms. The insulator's edges are medians over 5 cells of the glass alone, which PET-MAD quenched and r²SCAN relaxed. They are from PBE0 with 1/ε∞ of exact exchange, in one snapshot of PET-MAD's zero-point and 300 K vibrations. The sheet is cut from the 2H crystal, as r²SCAN+rVV10 relaxes that. Its edges are the free sheet's in HSE06, each moved as spin–orbit coupling moves r²SCAN's. The code is our DFT code, but for the crystal, the spin–orbit shifts and the glass's ε∞, which are VASP's.", "check_against_measurements": {"summary": "This method failed its check, against 20 barriers for holes by photoemission on MoS₂ and WS₂ of one or more layers. A change of insulator was 1.31 eV off (root mean square), where 0.5 was allowed and predicting no change gives 1.28. The values were 1.0 eV off, and the worst, one each of TiO₂ and ZnO, 2.5 eV. Three changes of channel on silica were 0.95 eV off, against 0.57. Six conduction edges by internal photoemission were from 0.4 eV too low to 1.4 eV too high. These figures are from before hydrogen was tethered to the anions in the melt. The channel's gap, which the barrier for electrons subtracts, is unchecked, as are the density, the permittivity and the bonds.", "properties": {}}, "caveats": ["The barriers rest on the dipoles of the film's faces, which the potential and the assumed amount of hydrogen set, and the standard errors leave that out. The potential feels no long-range field, and nothing keeps a film unpolarised. So a stack's barriers are for the film's middle, between faces whose own can differ by 2 eV. An insulator that is grown on a sheet may meet it quite differently, and its screening of the sheet's gap isn't included.", "A stack has a gap if r²SCAN gives it over 0.3 eV at its one k-point. The others are averaged in, and the mean is unsound if they are the majority.", "By our own rule, a cell is partly crystallised if its cations' strongest Bragg peak is over half a perfect crystal's. Glassy ones have 0.15 to 0.4 of it, and some lie between.", "The hybrid's gaps of these glasses can miss those of real films by about 2 eV either way. Silica's is 9.9 eV against a measured 8.9 (Afanas'ev and Stesmans, 2000).", "The quick quench leaves defects in some films, such as molecules of water, or silicon with under four anions."], "this_stack": {"electron_barrier_ev": null, "hole_barrier_ev": null, "r2scan_gap_at_one_k_point_ev": 0.037}, "mean_of_all_stacks": {"electron_barrier_ev": null, "hole_barrier_ev": null, "percent_with_a_gap": 43.75}, "partly_crystallised": false, "strongest_bragg_peak_of_the_cations": 0.203, "closest_pair_across_without_hydrogen": {"atoms": "S–O", "angstrom": 2.88}, "hydrogens_on_no_anion": 0, "oxygens_with_two_or_more_hydrogens": 0, "silicons_with_under_four_anions": 6, "quench_ps": 13.8, "structure_from_learned_potential": {"lattice_angstrom": [[11.0, 0.0, 0.0], [-5.5, 9.526, 0.0], [0.0, 0.0, 26.35]], "sites_fractional": [["Mo", 0.1976, 0.6649, 0.0631], ["S", 0.8658, 0.333, 0.0052], ["S", 0.8656, 0.3329, 0.123], ["Mo", 0.3652, 0.0001, 0.0635], ["S", 0.0314, 0.6676, 0.0053], ["S", 0.0336, 0.665, 0.1235], ["Mo", 0.2002, 0.1665, 0.0652], ["S", 0.8697, 0.8327, 0.0076], ["S", 0.8661, 0.8331, 0.1244], ["Mo", 0.3657, 0.4994, 0.0637], ["S", 0.0332, 0.1651, 0.006], ["S", 0.0332, 0.1678, 0.1239], ["Mo", 0.5329, 0.8331, 0.063], ["S", 0.1984, 0.4982, 0.0046], ["S", 0.1994, 0.5003, 0.1225], ["Mo", 0.5321, 0.3328, 0.0641], ["S", 0.1979, 0.9995, 0.0057], ["S", 0.2016, 0.0009, 0.1242], ["Mo", 0.6994, 0.666, 0.0649], ["S", 0.3653, 0.3321, 0.0051], ["S", 0.3671, 0.3353, 0.1231], ["Mo", 0.8662, 0.9999, 0.065], ["S", 0.5342, 0.6663, 0.0048], ["S", 0.5311, 0.6667, 0.1228], ["Mo", 0.6985, 0.1667, 0.064], ["S", 0.3651, 0.8328, 0.0041], ["S", 0.3652, 0.8315, 0.1204], ["Mo", 0.8661, 0.4996, 0.0643], ["S", 0.5326, 0.1669, 0.0048], ["S", 0.5318, 0.1663, 0.1228], ["Mo", 0.035, 0.8334, 0.0658], ["S", 0.6995, 0.5004, 0.0054], ["S", 0.6988, 0.4988, 0.1234], ["Mo", 0.0324, 0.3326, 0.0642], ["S", 0.7008, 0.0015, 0.0053], ["S", 0.6969, 0.9999, 0.123], ["N", 0.2741, 0.195, 0.2373], ["Si", 0.6041, 0.3879, 0.4383], ["Si", 0.2999, 0.886, 0.4865], ["Si", 0.2198, 0.5489, 0.3104], ["N", 0.1787, 0.7463, 0.5254], ["N", 0.2948, 0.5892, 0.4828], ["Si", 0.5098, 0.7307, 0.3479], ["N", 0.2239, 0.0973, 0.8017], ["Si", 0.8372, 0.3873, 0.515], ["Si", 0.1928, 0.5917, 0.5313], ["N", 0.3841, 0.2036, 0.5776], ["Si", 0.6607, 0.4041, 0.6107], ["Si", 0.2633, 0.7875, 0.2829], ["O", 0.5446, 0.2554, 0.3981], ["O", 0.215, 0.908, 0.4403], ["N", 0.6942, 0.5374, 0.3981], ["N", 0.1725, 0.8989, 0.2725], ["Si", 0.7373, 0.8139, 0.5068], ["N", 0.2531, 0.6537, 0.5964], ["O", 0.9395, 0.7393, 0.4456], ["Si", 0.0063, 0.1653, 0.7415], ["N", 0.7811, 0.7383, 0.6666], ["N", 0.8665, 0.646, 0.3041], ["O", 0.8957, 0.3923, 0.7394], ["Si", 0.7973, 0.8889, 0.7752], ["Si", 0.5673, 0.3568, 0.7138], ["O", 0.5333, 0.8829, 0.8885], ["N", 0.1869, 0.2828, 0.7486], ["N", 0.196, 0.468, 0.3678], ["N", 0.6248, 0.6728, 0.3184], ["Si", 0.4531, 0.5641, 0.8241], ["N", 0.9632, 0.9939, 0.7496], ["N", 0.0217, 0.2137, 0.6773], ["O", 0.7044, 0.1094, 0.4146], ["N", 0.9345, 0.3507, 0.8419], ["Si", 0.3579, 0.6647, 0.6484], ["O", 0.7736, 0.8708, 0.9193], ["Si", 0.4938, 0.8125, 0.7503], ["Si", 0.9154, 0.9727, 0.8832], ["Si", 0.4874, 0.7448, 0.4675], ["N", 0.9837, 0.1619, 0.5689], ["O", 0.4353, 0.2626, 0.7484], ["Si", 0.5017, 0.9791, 0.8466], ["Si", 0.6932, 0.5628, 0.3317], ["Si", 0.7179, 0.0769, 0.3554], ["Si", 0.2371, 0.3343, 0.3637], ["N", 0.2435, 0.3242, 0.4273], ["N", 0.5503, 0.0421, 0.5926], ["O", 0.5506, 0.2971, 0.6555], ["N", 0.331, 0.4199, 0.5559], ["N", 0.1403, 0.1953, 0.3251], ["N", 0.646, 0.9043, 0.3382], ["O", 0.6243, 0.3975, 0.3112], ["Si", 0.8905, 0.6691, 0.656], ["N", 0.3405, 0.9744, 0.8681], ["O", 0.5308, 0.7341, 0.6361], ["O", 0.6644, 0.1736, 0.3267], ["O", 0.7087, 0.8731, 0.2392], ["Si", 0.961, 0.0956, 0.6294], ["N", 0.3661, 0.7163, 0.3138], ["Si", 0.7324, 0.8443, 0.2982], ["O", 0.1704, 0.9836, 0.6998], ["N", 0.8918, 0.8798, 0.5303], ["N", 0.6694, 0.1346, 0.8507], ["N", 0.2775, 0.9369, 0.6119], ["O", 0.136, 0.5546, 0.7738], ["Si", 0.1134, 0.9806, 0.7569], ["Si", 0.6874, 0.8265, 0.6627], ["N", 0.213, 0.4335, 0.2627], ["Si", 0.2831, 0.0774, 0.2724], ["Si", 0.6721, 0.1656, 0.5608], ["N", 0.015, 0.434, 0.5252], ["Si", 0.991, 0.0642, 0.348], ["N", 0.7717, 0.9401, 0.8327], ["N", 0.9635, 0.1728, 0.4663], ["N", 0.8836, 0.6287, 0.7233], ["O", 0.9446, 0.5347, 0.3876], ["Si", 0.2881, 0.5149, 0.4259], ["Si", 0.975, 0.4627, 0.7939], ["N", 0.4561, 0.6597, 0.4081], ["N", 0.5578, 0.6521, 0.8687], ["Si", 0.3892, 0.351, 0.6002], ["Si", 0.3516, 0.1912, 0.5134], ["Si", 0.9999, 0.8284, 0.3041], ["Si", 0.564, 0.2428, 0.3368], ["Si", 0.8522, 0.5783, 0.4257], ["Si", 0.6427, 0.8246, 0.878], ["N", 0.775, 0.4464, 0.4691], ["N", 0.914, 0.921, 0.3082], ["N", 0.4899, 0.928, 0.7872], ["N", 0.1137, 0.6215, 0.296], ["Si", 0.4947, 0.4947, 0.5301], ["Si", 0.2547, 0.3037, 0.276], ["Si", 0.2003, 0.3355, 0.6859], ["N", 0.4099, 0.6339, 0.7763], ["N", 0.9446, 0.1404, 0.8824], ["N", 0.0692, 0.8034, 0.3583], ["Si", 0.2703, 0.5978, 0.7377], ["N", 0.0912, 0.842, 0.7926], ["N", 0.7835, 0.1956, 0.5112], ["N", 0.0456, 0.0214, 0.4059], ["Si", 0.4101, 0.0622, 0.5786], ["N", 0.7892, 0.7288, 0.7836], ["Si", 0.9712, 0.2572, 0.5229], ["Si", 0.7306, 0.6579, 0.7253], ["O", 0.3854, 0.3952, 0.8226], ["Si", 0.9976, 0.6302, 0.337], ["O", 0.9203, 0.568, 0.8157], ["Si", 0.8414, 0.165, 0.8381], ["N", 0.0496, 0.9437, 0.8842], ["N", 0.8093, 0.4927, 0.6464], ["N", 0.5759, 0.6652, 0.5064], ["O", 0.7929, 0.9799, 0.6381], ["O", 0.8856, 0.1286, 0.3508], ["Si", 0.1854, 0.7675, 0.5914], ["O", 0.371, 0.3919, 0.3238], ["O", 0.8893, 0.1717, 0.7761], ["N", 0.169, 0.1192, 0.5037], ["N", 0.3701, 0.8615, 0.233], ["N", 0.0439, 0.7568, 0.6277], ["N", 0.3627, 0.7554, 0.7034], ["N", 0.6613, 0.84, 0.7284], ["Si", 0.8056, 0.4475, 0.7102], ["Si", 0.14, 0.9384, 0.6406], ["N", 0.2544, 0.5069, 0.6826], ["N", 0.573, 0.4798, 0.5874], ["N", 0.3842, 0.0501, 0.5124], ["Si", 0.1108, 0.1621, 0.4498], ["N", 0.6809, 0.9035, 0.4716], ["N", 0.0635, 0.0212, 0.6126], ["O", 0.5815, 0.5144, 0.7202], ["O", 0.4254, 0.8561, 0.4693], ["O", 0.4127, 0.1258, 0.3117], ["Si", 0.3105, 0.2641, 0.7825], ["Si", 0.0685, 0.8738, 0.4147], ["O", 0.3126, 0.3108, 0.6552], ["Si", 0.0303, 0.0325, 0.5482], ["Si", 0.1815, 0.9631, 0.846], ["N", 0.724, 0.3355, 0.5661], ["Si", 0.7777, 0.079, 0.462], ["Si", 0.9331, 0.7014, 0.7856], ["N", 0.4833, 0.3571, 0.4854], ["H", 0.3488, 0.9075, 0.2041], ["H", 0.7816, 0.8934, 0.2149], ["H", 0.1612, 0.4305, 0.2305], ["H", 0.4555, 0.851, 0.228], ["H", 0.3317, 0.9532, 0.9059], ["H", 0.6705, 0.2265, 0.8463], ["H", 0.9262, 0.3912, 0.8753], ["H", 0.0304, 0.2247, 0.8964]]}, "structure_after_r2scan": {"lattice_angstrom": [[11.0, 0.0, 0.0], [-5.5, 9.526, 0.0], [0.0, 0.0, 26.35]], "sites_fractional": [["Mo", 0.2631, 0.6812, 0.0652], ["S", 0.9298, 0.3485, 0.0063], ["S", 0.9307, 0.3489, 0.125], ["Mo", 0.4306, 0.0151, 0.0653], ["S", 0.0964, 0.682, 0.0062], ["S", 0.0973, 0.6813, 0.125], ["Mo", 0.2638, 0.182, 0.0658], ["S", 0.9312, 0.8478, 0.007], ["S", 0.9299, 0.8483, 0.1252], ["Mo", 0.4301, 0.5146, 0.0655], ["S", 0.0976, 0.1817, 0.0062], ["S", 0.0969, 0.1819, 0.1248], ["Mo", 0.5979, 0.8479, 0.0647], ["S", 0.2634, 0.5146, 0.006], ["S", 0.2634, 0.515, 0.1246], ["Mo", 0.5967, 0.3484, 0.0656], ["S", 0.2631, 0.0148, 0.0065], ["S", 0.2643, 0.0153, 0.1249], ["Mo", 0.7633, 0.6815, 0.0656], ["S", 0.4301, 0.348, 0.0062], ["S", 0.4303, 0.3487, 0.1249], ["Mo", 0.9307, 0.0151, 0.0655], ["S", 0.5963, 0.6799, 0.0061], ["S", 0.5966, 0.6814, 0.1246], ["Mo", 0.7634, 0.1824, 0.0659], ["S", 0.4296, 0.8479, 0.0059], ["S", 0.4324, 0.8475, 0.123], ["Mo", 0.9302, 0.5153, 0.0657], ["S", 0.5972, 0.182, 0.0062], ["S", 0.5962, 0.1815, 0.125], ["Mo", 0.0971, 0.8482, 0.066], ["S", 0.7635, 0.5149, 0.0063], ["S", 0.7634, 0.515, 0.1249], ["Mo", 0.0968, 0.3481, 0.0654], ["S", 0.7643, 0.0175, 0.0068], ["S", 0.7637, 0.0148, 0.1246], ["N", 0.2603, 0.1941, 0.2366], ["Si", 0.5858, 0.3851, 0.4368], ["Si", 0.2824, 0.8809, 0.4853], ["Si", 0.2007, 0.5459, 0.3096], ["N", 0.1638, 0.7425, 0.525], ["N", 0.2789, 0.5826, 0.4828], ["Si", 0.4908, 0.7289, 0.3464], ["N", 0.2137, 0.0927, 0.8019], ["Si", 0.8202, 0.3842, 0.5136], ["Si", 0.1763, 0.5878, 0.5307], ["N", 0.3691, 0.2004, 0.5763], ["Si", 0.6488, 0.4026, 0.6104], ["Si", 0.2415, 0.7835, 0.2815], ["O", 0.5235, 0.2512, 0.3973], ["O", 0.1973, 0.9033, 0.4392], ["N", 0.6751, 0.5338, 0.3968], ["N", 0.1531, 0.8958, 0.2719], ["Si", 0.7222, 0.8118, 0.5063], ["N", 0.2383, 0.6505, 0.5965], ["O", 0.9234, 0.7338, 0.4447], ["Si", 0.9949, 0.1602, 0.7411], ["N", 0.7666, 0.7341, 0.6676], ["N", 0.8461, 0.6424, 0.3028], ["O", 0.8789, 0.3846, 0.7402], ["Si", 0.7868, 0.8855, 0.7757], ["Si", 0.5545, 0.3545, 0.7136], ["O", 0.5277, 0.8807, 0.8911], ["N", 0.175, 0.2782, 0.7485], ["N", 0.1793, 0.4654, 0.3671], ["N", 0.605, 0.6698, 0.3175], ["Si", 0.4397, 0.5605, 0.8245], ["N", 0.9522, 0.9894, 0.75], ["N", 0.0088, 0.2099, 0.6774], ["O", 0.6865, 0.1065, 0.414], ["N", 0.9183, 0.3421, 0.8422], ["Si", 0.3431, 0.662, 0.6485], ["O", 0.7663, 0.8602, 0.9197], ["Si", 0.4828, 0.8076, 0.75], ["Si", 0.9055, 0.9694, 0.8848], ["Si", 0.4725, 0.7413, 0.4664], ["N", 0.9684, 0.1597, 0.5686], ["O", 0.4231, 0.2587, 0.7485], ["Si", 0.4857, 0.9687, 0.8501], ["Si", 0.6732, 0.559, 0.33], ["Si", 0.7002, 0.0744, 0.3547], ["Si", 0.2186, 0.3306, 0.3627], ["N", 0.2261, 0.3206, 0.4264], ["N", 0.5353, 0.04, 0.593], ["O", 0.5366, 0.2964, 0.6549], ["N", 0.3239, 0.4267, 0.5586], ["N", 0.1221, 0.1916, 0.3241], ["N", 0.6283, 0.9022, 0.3374], ["O", 0.6047, 0.3932, 0.3102], ["Si", 0.8772, 0.6657, 0.6566], ["N", 0.3264, 0.9629, 0.8694], ["O", 0.5166, 0.7309, 0.6373], ["O", 0.6483, 0.1727, 0.3262], ["O", 0.6892, 0.859, 0.2374], ["Si", 0.9465, 0.0929, 0.6289], ["N", 0.3461, 0.7149, 0.3128], ["Si", 0.7137, 0.8403, 0.2973], ["O", 0.158, 0.98, 0.6995], ["N", 0.8772, 0.8774, 0.5294], ["N", 0.6537, 0.1239, 0.8465], ["N", 0.2617, 0.9338, 0.6107], ["O", 0.1206, 0.5482, 0.7742], ["Si", 0.1021, 0.9758, 0.7566], ["Si", 0.6742, 0.8233, 0.6631], ["N", 0.1952, 0.4307, 0.2619], ["Si", 0.2661, 0.0736, 0.2709], ["Si", 0.6552, 0.1622, 0.5603], ["N", 0.9979, 0.4304, 0.5245], ["Si", 0.9728, 0.0609, 0.3473], ["N", 0.7638, 0.9395, 0.8338], ["N", 0.9463, 0.1683, 0.4656], ["N", 0.8721, 0.6245, 0.7236], ["O", 0.9226, 0.5277, 0.3856], ["Si", 0.2719, 0.5118, 0.4247], ["Si", 0.9593, 0.4558, 0.7946], ["N", 0.4374, 0.6579, 0.4069], ["N", 0.5456, 0.6493, 0.8687], ["Si", 0.3781, 0.3463, 0.6008], ["Si", 0.3357, 0.1854, 0.5121], ["Si", 0.9801, 0.8249, 0.3027], ["Si", 0.5452, 0.239, 0.3358], ["Si", 0.8331, 0.574, 0.4241], ["Si", 0.6355, 0.8207, 0.8792], ["N", 0.756, 0.4419, 0.4678], ["N", 0.8948, 0.9179, 0.3075], ["N", 0.4763, 0.9197, 0.79], ["N", 0.0932, 0.6162, 0.2949], ["Si", 0.4844, 0.4929, 0.5289], ["Si", 0.2376, 0.3008, 0.2751], ["Si", 0.1873, 0.3322, 0.6859], ["N", 0.3954, 0.6328, 0.7776], ["N", 0.9316, 0.1362, 0.8853], ["N", 0.0491, 0.798, 0.3569], ["Si", 0.255, 0.5938, 0.738], ["N", 0.0786, 0.837, 0.7933], ["N", 0.7656, 0.1913, 0.5102], ["N", 0.0282, 0.0172, 0.405], ["Si", 0.3955, 0.0586, 0.5777], ["N", 0.7768, 0.7248, 0.7843], ["Si", 0.9527, 0.2525, 0.522], ["Si", 0.7179, 0.6529, 0.726], ["O", 0.3733, 0.3923, 0.8223], ["Si", 0.9763, 0.6244, 0.3353], ["O", 0.9055, 0.5619, 0.8162], ["Si", 0.8313, 0.1559, 0.838], ["N", 0.0433, 0.9463, 0.8845], ["N", 0.7966, 0.489, 0.6465], ["N", 0.5615, 0.6621, 0.5052], ["O", 0.7789, 0.9765, 0.6385], ["O", 0.8678, 0.1261, 0.3498], ["Si", 0.1705, 0.7641, 0.5911], ["O", 0.353, 0.3891, 0.323], ["O", 0.8787, 0.1663, 0.7764], ["N", 0.154, 0.1192, 0.5034], ["N", 0.3479, 0.8595, 0.2315], ["N", 0.0295, 0.7537, 0.6278], ["N", 0.3499, 0.7528, 0.7044], ["N", 0.6498, 0.8404, 0.7292], ["Si", 0.7923, 0.4426, 0.7102], ["Si", 0.1255, 0.9357, 0.6401], ["N", 0.2414, 0.5041, 0.683], ["N", 0.5599, 0.4777, 0.5868], ["N", 0.3678, 0.0449, 0.5115], ["Si", 0.0939, 0.158, 0.4488], ["N", 0.6644, 0.9003, 0.4712], ["N", 0.049, 0.0189, 0.6122], ["O", 0.5669, 0.5113, 0.7211], ["O", 0.4072, 0.8496, 0.4684], ["O", 0.3944, 0.1203, 0.3109], ["Si", 0.2983, 0.2598, 0.7824], ["Si", 0.0506, 0.869, 0.4133], ["O", 0.3006, 0.3084, 0.6555], ["Si", 0.0149, 0.0301, 0.5477], ["Si", 0.171, 0.9581, 0.8455], ["N", 0.7083, 0.3328, 0.5654], ["Si", 0.7613, 0.0759, 0.4607], ["Si", 0.9199, 0.6959, 0.786], ["N", 0.466, 0.3543, 0.485], ["H", 0.3227, 0.9, 0.2017], ["H", 0.7642, 0.9315, 0.2178], ["H", 0.1422, 0.4275, 0.2301], ["H", 0.4309, 0.8459, 0.2252], ["H", 0.3163, 0.95, 0.9078], ["H", 0.6546, 0.2153, 0.8395], ["H", 0.9152, 0.3833, 0.8763], ["H", 0.011, 0.2207, 0.9024]]}, "definitions": "The barrier for holes is the channel's valence edge less the insulator's, and that for electrons is the insulator's conduction edge less the channel's. By our own rule, the glass's valence edge passes over one filled level for every 20 anions, which in oxides usually puts it 0.2 to 0.7 eV under the highest, and with nitrogen can put it further. Its conduction edge passes over up to as many empty levels that are spread over fewer than ten atoms.", "notes_on_the_results": {"why_null": "Most of this design's stacks have no gap, so charge can cross their interfaces and pin the line-up. The mean barriers are left null, as are those of each stack with no gap."}, "run_times": ["r²SCAN and HSE06 on the channel in our DFT code, 2 runs (3 to 12 atoms): 8 to 30 s each on 16 vCPUs (AMD EPYC, Intel Xeon).", "melt, quench and vibrations of the glass with PET-MAD, 6 runs (129 atoms): 2,822 to 3,154 s each on 4 vCPUs (AMD EPYC).", "r²SCAN relaxation of the glass in our DFT code, 5 runs (129 atoms): 83 to 142 s each on 16 vCPUs (AMD EPYC, Intel Xeon).", "levels of the glass in our DFT code, once with HSE06 and twice with dielectric-dependent PBE0, 5 runs (129 atoms): 141 to 441 s each on 16 vCPUs (AMD EPYC, Intel Xeon).", "r²SCAN relaxation of the glass in our DFT code, with no result: 363 s on 16 vCPUs (Intel Xeon).", "melt and quench of the film with PET-MAD, 16 runs (150 atoms): 1,749 to 3,215 s each on 4 vCPUs (AMD EPYC).", "relaxation of the sheet on the film with PET-MAD and D3, 16 runs (186 atoms): 266 to 916 s each on 4 vCPUs (AMD EPYC, Intel Xeon).", "r²SCAN+rVV10 relaxation of the stack in our DFT code, 16 runs (186 atoms): 59 to 168 s each on 16 vCPUs (AMD EPYC)."]}